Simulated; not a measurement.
{"formula": "Ni3Sn2S2", "space_group": "R-3m", "property": "vacancy", "of": {"defect": "Sn vacancy", "site": ["Sn", "3a", 0, 0, 0], "charge": 0}, "method": {"name": "r²SCAN supercell, relaxed in a fixed cell", "program": "dft", "known_error": "In 25 pure metals the vacancy's energy was 0.3 eV from the measured one on average and up to 1.1 eV off; no alloy or metallic compound was checked, and of magnetic compounds only two oxides, whose O vacancies were 0.3 and 0.9 eV too high."}, "notes": ["It is in a supercell of 56 atoms that repeats every 10.8 Å.", "In the compound the chemical potential of Sn is at most its element's, and wherever it is lower, the vacancy costs less by as much.", "An element's sites are numbered in the order in which the structure lists them.", "The values leave out spin–orbit coupling."], "values": {"formation_energy_with_its_atom_put_in_its_element_eV": 1.07, "the_same_with_no_atom_moved_eV": 1.46, "element_as": "grey Sn (space group Fd-3m)", "change_of_net_moment_muB": 0.0}, "structure": {"cell": {"a": 5.503, "c": 13.048}, "sites": [["Ni", "9d", 0.5, 0, 0.5], ["Sn", "3a", 0, 0, 0], ["Sn", "3b", 0, 0, 0.5], ["S", "6c", 0, 0, 0.2794]], "relaxed_in": "r²SCAN", "starting_structure": "a measured one from the Crystallography Open Database"}, "ground_state": {"method": "r²SCAN", "program": "dft", "energy_above_hull_meV_per_atom": 1, "magnetic_order": "none"}, "notes_on_the_results": {"notes": ["Of the sites that DFT relaxed, the cheapest is Sn1. The energy with no atom moved is rough, since it adds the gain by relaxing as found on the relaxation's coarser k-points.", "Relaxing moves the nearest atoms: 6 Ni by 0.14 Å outwards.", "The final run's finer k-points raised the vacancy's energy by 0.13 eV, which is included. A learned potential (PET-OMat) gave DFT its first guesses, and found no other low minimum by pushing the atoms around this vacancy. Also relaxed: Sn2, at the same energy (its largest move is Ni's 0.14 Å)."]}, "run_times": {"this_property": ["The learned potential PET-OMat, relaxations of a supercell with a vacancy (55 atoms, 2 defect positions): 45 s on 16 vCPUs (Intel Xeon).", "r²SCAN relaxation in a fixed cell, 3 runs (16 k-points): from 14 s (55 atoms, 5 steps) to 26 s (56 atoms, 4 steps) on 16 vCPUs (Intel Xeon), summing to 61 s.", "r²SCAN single point, 6 runs (55 atoms): from 24 s (16 k-points, spin-polarised) to 74 s (196 k-points) on 16 vCPUs (Intel Xeon), summing to 4.4 min.", "r²SCAN single point, 4 runs: from 4 s (7 atoms, 128 k-points) to 43 s (55 atoms, 16 k-points) on 4 vCPUs (Intel Xeon), summing to 1.8 min.", "Together these used 1.8 vCPU-hours.", "Its runs, timed or not, include those on the perfect crystal, but not any shared ones behind its element's energy."]}}